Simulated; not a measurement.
{"formula": "BaMgO2", "space_group": "Cmcm", "property": "point defect", "of": {"defect": "O vacancy", "site": ["O", "4a", 0, 0, 0]}, "method": {"name": "r²SCAN supercell at one k-point, searched from several starting structures in PBEsol, corrected for its size, and set against HSE06's band edges", "program": "VASP 6.6.1, with our DFT code for the band edges and the permittivity, and pydefect 0.10.1 for the correction", "known_error": "Seven anion vacancies' levels were 0.6 eV from measured ones on average; formation energies were 0.5 eV off for Schottky and Frenkel pairs, nearly all in halides, and a like calculation of neutral oxygen vacancies was 0.8 eV off."}, "notes": ["The remaining notes are on the crystal's structure and ground state.", "The gap in r²SCAN is typically 20 to 30% too narrow, by our tests."], "caution": "Some of these results are doubtful; see the notes after them.", "structure": {"cell": {"a": 3.484, "b": 12.075, "c": 5.985}, "sites": [["Ba", "4c", 0, 0.3717, 0.25], ["Mg", "4c", 0, 0.1039, 0.25], ["O", "4a", 0, 0, 0], ["O", "4c", 0, 0.6887, 0.25]], "relaxed_in": "r²SCAN", "starting_structure": "a calculated one from the Open Quantum Materials Database"}, "values": {"host_band_gap_eV": 4.68, "stable_charges": [2, 1, 0], "further_charges_may_be_stable": true, "transition_levels": [{"charges": "+2/+1", "above_valence_band_eV": 2.38, "below_conduction_band_eV": 2.31}, {"charges": "+1/0", "above_valence_band_eV": 3.48, "below_conduction_band_eV": 1.2}], "formation_energy_with_fermi_level_at_valence_band_top_eV": {"+2": -4.67, "+1": -2.3, "0": 1.19}, "formation_energy_with_fermi_level_in_mid_gap_eV": 0.01, "growth_for_these_energies": {"favours_the_defect": "most", "chemical_potentials_from_elements_at_0_K_eV": {"O": -5.46}, "in_equilibrium_with": ["the phases into which the crystal would decompose, in its place", "solid BaO from the Materials Project", "solid Ba₂O from our own calculations"]}, "opposite_growth": {"chemical_potentials_from_elements_at_0_K_eV": {"O": -1.1}, "in_equilibrium_with": ["the phases into which the crystal would decompose, in its place", "O₂ gas at 1000 K and 1 bar"], "adds_to_formation_energy_eV": 4.36}, "unpaired_electrons": {"+2": 0, "+1": 1, "0": 0}, "capture_of_a_carrier": {"charge_before": 1, "captures": "hole", "zero_phonon_line_eV": 2.38, "relaxation_energy_eV": 1.01, "mean_phonon_energy_meV": 43, "huang_rhys_factor": 23.4, "classical_barrier_to_nonradiative_capture_eV": 0.46, "emission_peak_if_radiative_eV": 1.36, "emission_width_at_300_K_eV": 0.6}}, "ground_state": {"method": "r²SCAN", "program": "our DFT code", "energy_above_hull_meV_per_atom": 72, "magnetic_order": "none"}, "notes_on_the_results": {"notes": ["Charges from +2 to 0 were calculated, in a supercell of 48 atoms whose images lie 10.0 Å apart. There, at one mean-value k-point, away from Γ, VASP relaxed eight defect structures with PBEsol, and then, with r²SCAN, the best at each charge that the defect held. A relaxation stops, often at its first step in the second functional, once it is predicted to gain under 4 meV more in the first or 8 meV in the second, and that gain is counted. One that runs out of steps may have up to 50 meV left. The size correction (after Kumagai and Oba) uses a static permittivity of 13 to 21 by axis. Of two sites it is on the one that is lowest at a charge of +2, by 0.03 eV in PBEsol. Its other charges were started only there, and on another site its levels may differ.", "Aligned by the mean electrostatic potential, HSE06's valence-band top lies 0.77 eV below r²SCAN's, and its conduction-band bottom 0.25 eV above r²SCAN's, whose gap is 3.66 eV with the supercell's settings. Unless it is said below, a deep level stays put while those edges move, so its depth changes by that edge's shift.", "At a charge of +2, its 2 nearest Mg (at first 1.95 Å away) move about 0.35 Å outwards. At a charge of +1, with one unpaired electron, its 2 nearest Mg (at first 1.95 Å away) move about 0.1 Å outwards. At a charge of 0, its 2 nearest Mg (at first 1.95 Å away) move about 0.1 Å inwards.", "These energies put the crystal 72 meV per atom above its competing phases of other formulas, so it is taken as level with them, which narrows the chemical potentials' range or fixes them.", "At a charge of +1 the defect can capture a hole from the valence-band top, which frees 2.38 eV. The atoms then move, by 2.8 amu^½ Å in mass-weighted distance, and give 1.01 eV to phonons, so the emission peaks at 1.36 eV. Of that relaxation, 0.42 eV is the correction for the cell's size, mostly for the ions' polarisation beyond it. The motion and its forces are only those within the cell. By the forces that set off that motion, the phonons' mean energy is 43 meV, and so the Huang–Rhys factor is 23. That makes the band 0.49 eV wide at half its height in the cold, and 0.60 eV at 300 K. The two states' parabolas cross 0.46 eV up, which is the classical barrier to capture without light. Any error in HSE06's gap passes into these energies. Stiff modes rule the phonons' mean energy, so the Huang–Rhys factor is a lower bound. The hole is taken from its band's edge, though by this method it first traps itself in this crystal, by 0.39 eV, which would lower the zero-phonon line by as much. In our tests in GaN, this method's emission peaks were 0.15 to 0.9 eV too low.", "No run was made at a negative charge, since the search stops where PBEsol shows no level of the defect's own for more electrons, so such a state isn't ruled out.", "O₂ is taken as no richer than at 1000 K and 1 bar, and all else is at 0 K. With the Fermi level less than 2.34 eV above the valence-band top its energy is below zero, so it would form until it had pushed the Fermi level back. No growth is in equilibrium with so unstable a crystal. Its own atoms' chemical potentials are on average 0.07 eV higher than those that are used, and one element's may be many times that, which would shift the formation energies, but not the levels.", "HSE06 often makes so wide a gap too narrow, by a few tenths of an eV or, in the widest, by over 2 eV, so levels may lie further from one edge or both than is given, and one just inside the true gap may be missed. The edges' error also passes into the formation energies of charged states, and of those with a shallow or localised carrier.", "The remaining notes are on the crystal's structure and ground state.", "The crystal's relaxation began in space group Pnma with 16 atoms in the primitive cell, and ended within 0.03 Å of the higher symmetry of space group Cmcm.", "Another structure of this formula, one from the Materials Project in space group P3_121, lies 17 meV per atom below the crystal."]}, "run_times": {"this_property": ["Our DFT code, r²SCAN single point (8 atoms, 80 k-points): 7 s on 4 vCPUs (Intel Xeon).", "Our DFT code, HSE06 single point with band energies (8 atoms, 48 k-points, bands at 1 k-point): 15 s on 16 vCPUs (Intel Xeon).", "Our DFT code, r²SCAN single point with band energies (8 atoms, 162 k-points, bands at 4 k-points): 9 s on 4 vCPUs (Intel Xeon).", "Our DFT code, r²SCAN DFPT Γ-point phonons, permittivity and Born charges with their ground state (8 atoms, 80 k-points, further k-points of its own for the field's response): 12 s on 16 vCPUs (AMD EPYC).", "pydefect, finite-size charge corrections, 9 runs: 2 to 3 s each on 4 vCPUs, summing to 22 s.", "Its runs, timed or not, include those on the perfect crystal, and any on an element, but not those behind its hull of competing phases."]}}